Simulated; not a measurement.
{"formula": "BaPt2P3", "space_group": "P2_1/c", "property": "point defect", "of": {"defect": "Se on P's site", "site": ["P", "4e", 0.0693, 0.1207, 0.5699]}, "method": {"name": "DD-RSH-CAM supercell at one k-point, with the atoms held where r²SCAN left them after a search in PBEsol, and corrected for its size", "program": "VASP 6.6.1, with our DFT code for the band gap and the permittivities, and pydefect 0.10.1 for the correction", "known_error": "Seventeen donors' levels were 0.19 eV from measured ones on average, but the six deeper than 0.1 eV were 0.4 off and the worst 1.7."}, "notes": ["Charges from +1 to −1 were calculated, in a supercell of 48 atoms whose images lie 10.2 Å apart. There, at one mean-value k-point, away from Γ, VASP relaxed twelve defect structures with PBEsol, and then, with r²SCAN, the best at each charge that the defect held. A relaxation stops, often at its first step in the second functional, once it is predicted to gain under 4 meV more in the first or 8 meV in the second, and that gain is counted. One that runs out of steps may have up to 50 meV left. The size correction (after Kumagai and Oba) uses a static permittivity of 20 to 36 by axis. Of three sites it is on the one that is lowest at a charge of +1, by 0.44 and 0.72 eV in PBEsol. Its other charges were started only there, and on another site its levels may differ.", "VASP then ran DD-RSH-CAM on three of the defect's structures and on the perfect cell, with the atoms held. Those are the states that were stable in r²SCAN or might become so, and the hybrid hasn't tested any other charge. The valence-band top is the perfect cell's highest level, moved by r²SCAN's step from its k-point to the true top, and the gap of 0.5 eV is DD-RSH-CAM's by our DFT code. These values leave out spin–orbit coupling, which hardly changes the ground state's gap. DD-RSH-CAM's share of exact exchange falls from 100% at short range to 6% at long range, which is the inverse of the crystal's electronic permittivity, and is half way between at 0.4 Å. Where a band edge is made of d levels whose shell isn't full, DD-RSH-CAM's gap can be far too wide: by 1 to 3 eV in the monoxides from MnO to NiO (Liu et al., 2020, J. Phys.: Condens. Matter 32, 015502). In our tests it is 0.7 eV too wide in TiO₂, whose shell is empty, and in LiCoO₂, whose cobalt has no moment, it is 6.5 eV where HSE06 gives 4.2.", "Only the nearest neighbours are listed, so longer bonds may be left out.", "A shallow level's depth isn't the hybrid's own, since the model takes its mass and permittivity from the study in r²SCAN."], "caution": "Some of these results are doubtful; see the notes after them.", "values": {"host_band_gap_eV": 0.49, "stable_charges": [1, 0], "transition_levels": [{"charges": "+1/0", "above_valence_band_eV": 0.48, "below_conduction_band_eV": 0.01, "kind": "shallow donor"}]}, "structure": {"cell": {"a": 8.365, "b": 5.802, "c": 11.7, "beta": 106.78}, "sites": [["Ba", "4e", 0.2403, 0.0861, 0.3521], ["Pt", "2a", 0, 0, 0], ["Pt", "2b", 0.5, 0, 0], ["Pt", "4e", 0.3384, 0.5161, 0.1613], ["P", "4e", 0.0693, 0.1207, 0.5699], ["P", "4e", 0.2757, 0.6158, 0.5829], ["P", "4e", 0.4551, 0.1522, 0.1746]], "relaxed_in": "r²SCAN", "starting_structure": "a calculated one from the Materials Project"}, "ground_state": {"method": "r²SCAN", "program": "our DFT code", "energy_above_hull_meV_per_atom": 0, "magnetic_order": "none"}, "notes_on_the_results": {"notes": ["As the Fermi level rises through the gap, the defect's charge goes from +1 to 0. (+1/0) is shallow: no deeper state of its electron was found, and a hydrogen-like model with a calculated band mass of 0.59 free-electron masses binds it by roughly 0.01 eV. No negative state was found to be stable in the gap (though the crossing (+1/−1) lies only 0.11 eV inside the conduction band).", "Counting from the valence-band top, the study from r²SCAN's energies, in HSE06's gap of 0.5 eV, has (+1/0) shallow, about 0.01 eV from the conduction-band bottom by a hydrogen-like model.", "At a charge of +1, it has 1 P at 2.36 Å and 2 Pt at 2.45 to 2.47 Å, where P had 1 P at 2.21 Å and 2 Pt at 2.34 to 2.36 Å.", "This method can miss carriers that trap themselves on low-spin Co in its oxides, so it may miss one on Pt here, and a shallow level may in truth be deep. At a charge of −1 the extra electrons spread widely from each of the search's usual starting structures that settled in PBEsol, whose conduction band lies too low. So four distorted starting structures were relaxed again at a k-point where that band lies 0.32 eV higher. None gave a settled structure with those electrons localised in the gap. A DX centre isn't ruled out.", "The remaining notes are on the crystal's structure and ground state.", "In r²SCAN, a gap as narrow as this crystal's is often half the real one, or less."]}, "run_times": {"this_property": ["Our DFT code, r²SCAN DFPT permittivity and Born charges with their ground state (24 atoms, 80 k-points, further k-points of its own for the field's response): 6.3 min on 16 vCPUs (AMD EPYC).", "Our DFT code, RPA@r²SCAN dielectric matrix at one q-point with its ground state (24 atoms, 2 k-points, 2,268 empty bands, 100 eV screening cutoff): 1.8 min on 16 vCPUs (AMD EPYC).", "Our DFT code, DD-RSH-CAM single point (24 atoms, 36 k-points): 5.4 min on 32 vCPUs (AMD EPYC).", "Our DFT code, DD-RSH-CAM's screened stand-in single point with band energies, 5 runs (24 atoms, 36 k-points): from 8.2 min (bands at 6 k-points) to 12 min (bands at 15 k-points) on 32 vCPUs (AMD EPYC), summing to 53 min.", "Our DFT code, r²SCAN single point (24 atoms, 18 k-points): 16 s on 4 vCPUs (AMD EPYC).", "Our DFT code, HSE06 single point with band energies, 3 runs (24 atoms, 36 k-points): from 7.2 min (bands at 6 k-points) to 9.8 min (bands at 14 k-points) on 32 vCPUs (AMD EPYC), summing to 27 min.", "Our DFT code, r²SCAN single point with band energies (24 atoms, 36 k-points, bands at 4 k-points): 9 s on 16 vCPUs (AMD EPYC).", "Our DFT code, r²SCAN DFPT Γ-point phonons, permittivity and Born charges with their ground state (24 atoms, 80 k-points, further k-points of its own for the field's response): 12 min on 16 vCPUs (AMD EPYC).", "pydefect, finite-size charge corrections, 14 runs: 2 to 3 s each on 4 vCPUs, summing to 30 s.", "Its runs, timed or not, include those on the perfect crystal, and the semilocal search for the defect's structures."]}}